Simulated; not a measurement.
{"series": "Guests in place of Al at the coincidence interface of NiAl(110) with Ru(0001)", "what_changes": "the guest", "about": "These values are gathered from the members' own records, and the series may have further members that aren't given here. A pair of members is compared in the methods that have both. The methods disagree on it if two put it in opposite orders, each by more than any stated margin, and it's otherwise too close to tell if one is within that margin. Signs are counted likewise. A percentage is null where the mean size is within the margin. Agreement between methods doesn't show that they're right.", "quantities": [{"quantity": "segregation energy, in eV: the guest's lowest form at the interface less its lowest in the bulk, so negative where it's bound", "methods_and_checks": ["r²SCAN relaxations, from a learned potential's search, with the other methods as single points on those structures, scaled to their own lattices. They're at 0 K, with one guest in a small periodic cell. A guest is kept to its named sort of site, in the bulk too, though it may prefer another. In our tests on 6 cases at interfaces, twice the area moved the lowest segregation energy by 0.04 eV on average (8% of the mean size, and at most 0.11 eV), and the change in the work of separation by 0.07 eV on average (8% of the mean size, and at most 0.18 eV). Harder searches on other potentials found a form over 0.05 eV lower, in the bulk or at the interface, in none of 20 random cases, and on the faces in 4 of 20. None of those tests had a compound wire or SiO2. Too few measurements could be compared to pass or fail our segregation energies at interfaces. Against the only one, a loosely measured enthalpy at Al's interface with Al₂O₃, r²SCAN bound the guest too weakly, by 57% of the measured size."], "members": [{"member": "Si in place of Al", "r²SCAN": -0.23, "PBEsol": -0.22, "RPBE": -0.23}, {"member": "P in place of Al", "r²SCAN": -0.67, "PBEsol": -0.58, "RPBE": -0.59}, {"member": "S in place of Al", "r²SCAN": -0.99, "PBEsol": -0.83, "RPBE": -0.73}, {"member": "Cl in place of Al", "r²SCAN": -0.82, "PBEsol": -0.65, "RPBE": -0.63}, {"member": "Ti in place of Al", "r²SCAN": -0.37, "PBEsol": -0.33, "RPBE": -0.31}, {"member": "Ni in place of Al", "r²SCAN": -0.2, "PBEsol": -0.21, "RPBE": -0.18}, {"member": "Cu in place of Al", "r²SCAN": -0.11, "PBEsol": -0.12, "RPBE": -0.1}, {"member": "Ru in place of Al", "r²SCAN": -0.27, "PBEsol": -0.29, "RPBE": -0.25}, {"member": "Ta in place of Al", "r²SCAN": -0.55, "PBEsol": -0.51, "RPBE": -0.49}, {"member": "W in place of Al", "r²SCAN": -0.7, "PBEsol": -0.68, "RPBE": -0.64}], "agreement": {"margin": 0.05, "all methods": {"on_each_member's_sign": {"agree": 10, "disagree": 0}, "on_each_pair's_order": {"agree": 39, "disagree": 0, "too_close_to_tell": 6}}, "PBEsol against r²SCAN": {"on_each_member's_sign": {"agree": 10, "disagree": 0}, "on_each_pair's_order": {"agree": 40, "disagree": 0, "too_close_to_tell": 5}, "mean_difference": 0.049, "mean_absolute_difference_as_percent_of_the_mean_size": 11.6, "mean_absolute_difference_in_changes_between_members_as_percent_of_their_mean_size": 22.0}, "RPBE against r²SCAN": {"on_each_member's_sign": {"agree": 10, "disagree": 0}, "on_each_pair's_order": {"agree": 40, "disagree": 0, "too_close_to_tell": 5}, "mean_difference": 0.076, "mean_absolute_difference_as_percent_of_the_mean_size": 15.5, "mean_absolute_difference_in_changes_between_members_as_percent_of_their_mean_size": 25.1}}}, {"quantity": "change in the ideal work of separation, in eV for each guest, when the interface is parted into two free faces, with the guest on the face of the wire", "methods_and_checks": ["r²SCAN relaxations, from a learned potential's search, with the other methods as single points on those structures, scaled to their own lattices. They're at 0 K, with one guest in a small periodic cell. A guest is kept to its named sort of site, in the bulk too, though it may prefer another. In our tests on 6 cases at interfaces, twice the area moved the lowest segregation energy by 0.04 eV on average (8% of the mean size, and at most 0.11 eV), and the change in the work of separation by 0.07 eV on average (8% of the mean size, and at most 0.18 eV). Harder searches on other potentials found a form over 0.05 eV lower, in the bulk or at the interface, in none of 20 random cases, and on the faces in 4 of 20. None of those tests had a compound wire or SiO2. This sort missed its lab check, of the sign of a guest's effect on adhesion. With the guest in the lowest form that counted on either face, r²SCAN (in some cases r²SCAN+rVV10) had the right sign in 12 of 13 cases where it lowers a measured adhesion, and in 6 of 11 where it raises one (3 of 11 before we found values on oxides' faces unsound, and stopped counting them). With the guest kept on the wire's face those were 9 of 13 and 9 of 11. Most of the measurements are loose, and a bare face can be far more reactive than a real one."], "members": [{"member": "Si in place of Al", "note": "The clean NiAl parts more easily within itself, so this isn't where the joint would break, and its own atoms may also gain by staying on the other face.", "r²SCAN": -0.05, "PBEsol": -0.01, "RPBE": -0.06}, {"member": "P in place of Al", "note": "The clean NiAl parts more easily within itself, so this isn't where the joint would break, and its own atoms may also gain by staying on the other face.", "r²SCAN": -0.44, "PBEsol": -0.36, "RPBE": -0.46}, {"member": "S in place of Al", "note": "The clean NiAl parts more easily within itself, so this isn't where the joint would break, and its own atoms may also gain by staying on the other face.", "r²SCAN": -1.26, "PBEsol": -0.85, "RPBE": -1.46}, {"member": "Cl in place of Al", "note": "The clean NiAl parts more easily within itself, so this isn't where the joint would break, and its own atoms may also gain by staying on the other face.", "r²SCAN": -3.29, "PBEsol": -2.87, "RPBE": -3.23}, {"member": "Ti in place of Al", "note": "The clean NiAl parts more easily within itself, so this isn't where the joint would break, and its own atoms may also gain by staying on the other face.", "r²SCAN": 0.21, "PBEsol": 0.17, "RPBE": 0.16}, {"member": "Ni in place of Al", "note": "The clean NiAl parts more easily within itself, so this isn't where the joint would break, and its own atoms may also gain by staying on the other face.", "r²SCAN": 0.2, "PBEsol": 0.23, "RPBE": 0.21}, {"member": "Cu in place of Al", "note": "The clean NiAl parts more easily within itself, so this isn't where the joint would break, and its own atoms may also gain by staying on the other face.", "r²SCAN": 0.22, "PBEsol": 0.23, "RPBE": 0.21}, {"member": "Ru in place of Al", "note": "The clean NiAl parts more easily within itself, so this isn't where the joint would break, and its own atoms may also gain by staying on the other face.", "r²SCAN": 0.18, "PBEsol": 0.21, "RPBE": 0.18}, {"member": "Ta in place of Al", "note": "The clean NiAl parts more easily within itself, so this isn't where the joint would break, and its own atoms may also gain by staying on the other face.", "r²SCAN": 0.28, "PBEsol": 0.25, "RPBE": 0.24}, {"member": "W in place of Al", "note": "The clean NiAl parts more easily within itself, so this isn't where the joint would break, and its own atoms may also gain by staying on the other face.", "r²SCAN": 0.37, "PBEsol": 0.37, "RPBE": 0.36}], "agreement": {"margin": 0.05, "all methods": {"on_each_member's_sign": {"agree": 9, "disagree": 0, "too_close_to_tell": 1}, "on_each_pair's_order": {"agree": 36, "disagree": 0, "too_close_to_tell": 9}}, "PBEsol against r²SCAN": {"on_each_member's_sign": {"agree": 9, "disagree": 0, "too_close_to_tell": 1}, "on_each_pair's_order": {"agree": 36, "disagree": 0, "too_close_to_tell": 9}, "mean_difference": 0.095, "mean_absolute_difference_as_percent_of_the_mean_size": 16.8, "mean_absolute_difference_in_changes_between_members_as_percent_of_their_mean_size": 16.1}, "RPBE against r²SCAN": {"on_each_member's_sign": {"agree": 9, "disagree": 0, "too_close_to_tell": 1}, "on_each_pair's_order": {"agree": 37, "disagree": 0, "too_close_to_tell": 8}, "mean_difference": -0.027, "mean_absolute_difference_as_percent_of_the_mean_size": 6.3, "mean_absolute_difference_in_changes_between_members_as_percent_of_their_mean_size": 6.3}}}, {"quantity": "change in the ideal work of separation, in eV for each guest, when the interface is parted into two free faces, with the guest on the face of the other material", "methods_and_checks": ["r²SCAN relaxations, from a learned potential's search, with the other methods as single points on those structures, scaled to their own lattices. They're at 0 K, with one guest in a small periodic cell. A guest is kept to its named sort of site, in the bulk too, though it may prefer another. In our tests on 6 cases at interfaces, twice the area moved the lowest segregation energy by 0.04 eV on average (8% of the mean size, and at most 0.11 eV), and the change in the work of separation by 0.07 eV on average (8% of the mean size, and at most 0.18 eV). Harder searches on other potentials found a form over 0.05 eV lower, in the bulk or at the interface, in none of 20 random cases, and on the faces in 4 of 20. None of those tests had a compound wire or SiO2. This sort missed its lab check, of the sign of a guest's effect on adhesion. With the guest in the lowest form that counted on either face, r²SCAN (in some cases r²SCAN+rVV10) had the right sign in 12 of 13 cases where it lowers a measured adhesion, and in 6 of 11 where it raises one (3 of 11 before we found values on oxides' faces unsound, and stopped counting them). With the guest kept on the wire's face those were 9 of 13 and 9 of 11. Most of the measurements are loose, and a bare face can be far more reactive than a real one."], "members": [{"member": "Si in place of Al", "note": "The clean NiAl parts more easily within itself, so this isn't where the joint would break, and its own atoms may also gain by staying on the other face.", "r²SCAN": 1.57, "PBEsol": 1.69, "RPBE": 1.17}, {"member": "P in place of Al", "note": "The clean NiAl parts more easily within itself, so this isn't where the joint would break, and its own atoms may also gain by staying on the other face.", "r²SCAN": -0.02, "PBEsol": 0.24, "RPBE": -0.36}, {"member": "S in place of Al", "note": "The clean NiAl parts more easily within itself, so this isn't where the joint would break, and its own atoms may also gain by staying on the other face.", "r²SCAN": -1.9, "PBEsol": -1.59, "RPBE": -2.1}, {"member": "Cl in place of Al", "note": "The clean NiAl parts more easily within itself, so this isn't where the joint would break, and its own atoms may also gain by staying on the other face.", "r²SCAN": -3.27, "PBEsol": -2.94, "RPBE": -3.24}, {"member": "Ti in place of Al", "note": "The clean NiAl parts more easily within itself, so this isn't where the joint would break, and its own atoms may also gain by staying on the other face.", "r²SCAN": 1.84, "PBEsol": 1.84, "RPBE": 1.54}, {"member": "Ta in place of Al", "note": "The clean NiAl parts more easily within itself, so this isn't where the joint would break, and its own atoms may also gain by staying on the other face.", "r²SCAN": 2.32, "PBEsol": 2.37, "RPBE": 1.98}, {"member": "W in place of Al", "note": "The clean NiAl parts more easily within itself, so this isn't where the joint would break, and its own atoms may also gain by staying on the other face.", "r²SCAN": 2.54, "PBEsol": 2.65, "RPBE": 2.14}], "agreement": {"margin": 0.05, "all methods": {"on_each_member's_sign": {"agree": 6, "disagree": 1}, "on_each_pair's_order": {"agree": 21, "disagree": 0}}, "PBEsol against r²SCAN": {"on_each_member's_sign": {"agree": 6, "disagree": 0, "too_close_to_tell": 1}, "on_each_pair's_order": {"agree": 21, "disagree": 0}, "mean_difference": 0.169, "mean_absolute_difference_as_percent_of_the_mean_size": 8.8, "mean_absolute_difference_in_changes_between_members_as_percent_of_their_mean_size": 6.0}, "RPBE against r²SCAN": {"on_each_member's_sign": {"agree": 6, "disagree": 0, "too_close_to_tell": 1}, "on_each_pair's_order": {"agree": 21, "disagree": 0}, "mean_difference": -0.279, "mean_absolute_difference_as_percent_of_the_mean_size": 14.9, "mean_absolute_difference_in_changes_between_members_as_percent_of_their_mean_size": 6.2}}}]}